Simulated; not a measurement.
{"material": "amorphous Sn₃₇Ga₃₅In₂₈ oxide", "nominal_atomic_percent": {"Ga": 13.04, "In": 10.43, "O": 62.76, "Sn": 13.78}, "how_its_cells_were_made": "The learned potential PET-MAD-S 1.6 cooled 6 melts of about 102 atoms (starting temperature 3400 to 4000 K) at 75 to 89 K/ps, with its pressure corrected to DFT's, to 45% of their starting temperature, and then to 300 K in a few ps. VASP, in r²SCAN+rVV10 without spin, then relaxed each glass's atoms and volume at 0 K. Springs kept the hot anions from pairing. So fast a quench leaves more disorder than a real glass has, and the composition may really crystallise or unmix.", "cell": "Number 5 of 6. One cell's values scatter about the glass's.", "atoms_in_the_cell": {"Ga": 14, "In": 10, "O": 64, "Sn": 14}, "structure": {"method": "A learned potential's quench, last relaxed in r²SCAN+rVV10 by our DFT code.", "cubic_cell_side_angstrom": 10.847, "positions_angstrom": {"Ga": [[8.9, 8.02, 0.58], [1.33, 6.89, 7.77], [5.45, 6.8, 1.52], [6.89, 1.92, 6.33], [6.62, 9.8, 1.92], [5.12, 7.09, 4.69], [6.49, 1.49, 0.21], [0.4, 4.18, 9.97], [7.29, 6.58, 6.59], [10.05, 5.68, 5.83], [9.24, 0.36, 0.44], [3.25, 5.05, 3.15], [3.3, 10.56, 2.59], [1.04, 3.79, 7.1]], "In": [[4.86, 3.84, 0.01], [9.08, 3.47, 4.11], [8.06, 4.01, 8.48], [8.21, 4.43, 0.78], [0.09, 5.62, 2.17], [1.77, 7.84, 4.64], [2.88, 6.35, 10.7], [1.84, 0.03, 5.59], [4.47, 4.93, 7.48], [4.47, 9.52, 10.53]], "O": [[5.92, 0.33, 6.9], [5.77, 0.37, 9.81], [10.71, 0.24, 1.52], [3.44, 6.7, 4.0], [8.11, 7.7, 5.33], [8.85, 8.88, 2.39], [3.7, 10.43, 4.4], [1.6, 4.34, 3.06], [10.82, 8.28, 8.38], [2.25, 7.79, 9.25], [2.2, 8.99, 6.37], [4.86, 10.41, 1.57], [2.44, 1.27, 1.88], [7.5, 3.92, 2.58], [4.93, 7.9, 9.19], [7.58, 0.47, 1.33], [6.4, 9.27, 3.62], [5.37, 2.4, 1.51], [7.18, 8.03, 7.82], [2.03, 9.25, 2.9], [6.35, 5.69, 0.3], [9.01, 9.62, 10.29], [7.2, 3.25, 5.03], [0.13, 1.02, 6.49], [7.63, 0.55, 5.04], [5.33, 2.84, 7.27], [0.65, 0.22, 9.41], [4.02, 7.76, 0.88], [0.01, 9.85, 4.53], [0.05, 8.29, 0.67], [8.88, 6.37, 1.62], [0.93, 5.2, 8.37], [6.83, 3.17, 10.27], [0.59, 6.8, 6.06], [8.59, 7.16, 9.79], [3.69, 10.13, 8.57], [5.72, 5.88, 5.92], [6.45, 5.38, 8.35], [6.74, 8.3, 0.75], [2.43, 10.09, 0.15], [0.97, 2.8, 0.4], [3.19, 6.64, 7.13], [3.59, 2.06, 9.79], [10.65, 3.94, 5.76], [5.23, 1.56, 4.54], [9.08, 10.43, 7.38], [3.83, 4.95, 9.51], [5.09, 8.56, 5.88], [4.37, 3.93, 4.09], [10.05, 1.65, 3.84], [8.41, 2.3, 7.39], [2.78, 3.97, 6.48], [8.74, 5.56, 7.1], [1.03, 5.55, 0.3], [10.08, 3.67, 2.16], [9.3, 5.57, 4.14], [1.94, 1.85, 4.38], [0.22, 7.38, 3.28], [3.15, 1.19, 6.78], [4.09, 5.22, 1.53], [6.23, 6.67, 3.2], [0.46, 2.78, 8.56], [9.03, 1.58, 10.0], [9.4, 4.45, 10.0]], "Sn": [[6.61, 6.96, 9.58], [5.65, 10.38, 5.05], [2.0, 1.22, 10.69], [8.9, 8.77, 8.43], [4.58, 1.1, 8.25], [10.02, 1.24, 8.3], [6.0, 2.99, 3.36], [0.08, 9.3, 2.5], [0.84, 2.38, 2.63], [0.95, 9.15, 9.95], [8.25, 7.19, 3.46], [3.85, 8.47, 7.5], [3.56, 2.52, 5.35], [9.55, 0.27, 5.3]]}}, "density": {"method": "The volume that VASP's r²SCAN+rVV10 gave after the learned potential's quench.", "known_error": "It was 4% from the measured density (root mean square) in 45 oxide glasses and dense films.", "g_per_cm3": 6.26}, "thermal_conductivity": {"method": "Calculated by the harmonic theory of Allen and Feldman, in r²SCAN+rVV10 without spin, by our plane-wave PAW DFT code. That relaxed the cell's atoms again at its volume, to 0.003 eV/Å, and found its force constants by perturbation theory, at 500 eV and Γ. They were interpolated to 4×4×4 wavevectors, with the long-ranged forces of the Born charges. A mode's diffusivity sums its couplings to the others by the heat flux, and we gave that sum's delta function a Gaussian's standard deviation of 1.1 meV, which is four spacings of the lower half of the modes. The modes have Bose–Einstein statistics, and the structure is frozen at every temperature. Anharmonicity, the long free paths of sound waves, any electrons' heat and a film's interfaces are left out.", "known_error": "It usually reads low, and it failed its check on films. For about 55 bulk oxide glasses at room temperature, it gave a median 0.8 of the measured value, and 0.65 to 1.1 for eight in ten. About a quarter of those were measured as diffusivities, which we multiplied by our own heat capacities. For 19 oxide and nitride films the median was 0.8 too, but that range was 0.5 to 1.6, and it predicted the changes between one laboratory's films no better than assuming none. In–Zn and In–Ga–Zn oxides read 0.45 to 0.75, and no oxide of Hf or Zr could be checked. Other temperatures are nearly unchecked, and the cold values can be much lower still, as Si₃N₄'s was at 100 K.", "at_300_k_w_per_m_k": 0.764, "along_x_y_and_z_at_300_k_w_per_m_k": [0.746, 0.746, 0.799], "by_temperature_w_per_m_k": {"100 K": 0.429, "150 K": 0.562, "200 K": 0.654, "250 K": 0.718, "300 K": 0.764, "400 K": 0.82, "500 K": 0.851, "600 K": 0.87}}, "dielectric_response": {"method": "Perturbation theory in r²SCAN+rVV10 by our DFT code, on a shifted 2×2×2 mesh, with the ions' part from the harmonic modes at Γ. One soft mode can dominate that part in a cell.", "known_error": "These weren't themselves checked against measurements. In 356 oxide cells both constants were a median 2% above those of a method in VASP, whose static constant erred by about 25% against measured oxides. That one was 1.6 to 1.8 times too high for five of nine films with much La or Zr, and only 0.4 to 0.6 of the four highest measured constants, those of Nb₂O₅, SrTa₂O₆, LaLuO₃ and a bismuth borate.", "electronic_dielectric_constant": 4.12, "static_dielectric_constant": 16.6, "mean_born_charges_e": {"Ga": 3.01, "In": 3.35, "O": -2.06, "Sn": 4.01}}, "run_times": ["r²SCAN+rVV10 relaxation, perturbation theory with a field and Allen–Feldman sums in our DFT code (102 atoms): 616 s on 16 vCPUs (AMD EPYC)."]}